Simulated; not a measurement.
{"formula": "PtS", "space_group": "P4_2/mmc", "property": "relaxed structure and formation energy", "method": {"name": "r²SCAN", "program": "our DFT code", "known_error": "On compounds other than oxides and halides in our tests, it missed measured formation enthalpies by 0.06 eV per atom and volumes by 1.6% on average. Its competing phases and elements may have used one too. Put on one zero, their energies agreed within 0.13 meV per atom in nine of ten, but about one magnetic run in fifty ended in another state."}, "notes": ["A learned potential took the relaxation's first steps, and DFT finished it. No distortion of lower symmetry was looked for, except any that an order of spins or orbitals brings, so the crystal may be unstable against one.", "The values with spin–orbit coupling rest on a further run, with no atom moved. All the others leave it out. In our tests on six compounds, our DFT code and VASP differed by 0.01 eV per atom on average in the coupling's effect on the formation energy.", "The hull is built from a list of measured and predicted phases of these elements, in the same method. Most of those were relaxed by a learned potential and then loosely by DFT, which in a few left the potential's cell as it was.", "In our tests the cohesive energies of 22 transition metals missed by 0.4 eV per atom on average, and a compound carries its elements' errors in proportion.", "The formation energy is relative to fcc Pt and orthorhombic S₈."], "caution": "Some of these results are doubtful; see the notes after them.", "structure": {"cell": {"a": 3.495, "c": 6.112}, "sites": [["Pt", "2c", 0, 0.5, 0], ["S", "2e", 0, 0, 0.25]], "relaxed_in": "r²SCAN", "before_relaxation": {"source": "a measured one from the Crystallography Open Database", "space_group": "P4_2/mmc", "cell": {"a": 3.47, "c": 6.1}, "sites": [["Pt", "2c", 0, 0.5, 0], ["S", "2e", 0, 0, 0.25]]}}, "values": {"formation_energy_eV_per_atom": -0.545, "energy_above_hull_meV_per_atom": 0, "cohesive_energy_eV_per_atom": 4.86, "band_gap_eV": 0.79, "gap_is_direct": true, "least_direct_gap_eV": 0.79, "density_g_per_cm3": 10.1, "volume_Å3_per_atom": 18.67, "magnetic_order": "none", "formation_energy_with_spin_orbit_eV_per_atom": -0.517, "band_gap_with_spin_orbit_eV": 0.7, "least_direct_gap_with_spin_orbit_eV": 0.7, "dimensions_of_bonding": 3, "is_polar": false, "nearest_neighbours_Å": {"Pt–S": 2.32}, "neighbours": {"Pt": "4 S at 2.32 Å [PtS₄ square, angles 82 to 98°]", "S": "4 Pt at 2.32 Å"}, "shortest_distances_of_other_pairs_Å": {"Pt–Pt": 3.5}, "lowest_mixture_of_other_formulas": [{"formula": "Pt5S4", "space_group": "P2_1/c", "share_of_atoms": 0.75, "formation_energy_eV_per_atom": -0.412, "structure_is_by_analogy": true}, {"formula": "PtS2", "space_group": "P-3m1", "share_of_atoms": 0.25, "formation_energy_eV_per_atom": -0.45, "structure_is_from": "the Materials Project"}], "energy_above_that_mixture_meV_per_atom": -124}, "measured": ["Measured at an unlisted temperature: a = 3.470 Å and c = 6.100 Å (Bannister, Mineralogical Magazine and Journal of the Mineralogical Society, 1932; COD 1011334). Cells that old were often given in kX units, and so may be 0.2% too short. The relaxed volume is 1.6% larger.", "The measured enthalpy of formation is −0.42 eV per atom, at 298 K, taken here to be of the form with space group P4_2/mmc (quoted by Stevanović et al., Physical Review B, 2012).", "The measured optical gap is 1.4 eV, at an unstated temperature, by diffuse reflectance, taken here to be of the form with space group P4_2/mmc (quoted by Nguyen-Manh et al., Molecular Simulation, 1999).", "The measured heat capacity is 21.7 J/(K·mol of atoms), at 298 K (quoted by the CRC Handbook of Chemistry and Physics, 2000).", "The measured standard entropy is 27.53 J/(K·mol of atoms), at 298.15 K, from low-temperature heat capacities (Grønvold et al., Journal of Chemical Physics, 1961).", "A measured enthalpy of formation is usually for about 298 K, and from the elements in their standard states. It includes zero-point motion and the heat that the compound and its elements take up from 0 K, which a calculated formation energy leaves out.", "Measured: band gap 0.64 eV (thermal gap).", "Measured: band gap 0.64 eV (tetragonal, B17, polycrystal, thermal gap, p-type).", "Measured: band gap 1.4 eV (powder, diffuse reflectance).", "Measured: cohesive energy 921 kJ/mol (heats of formation).", "Measured: cohesive energy 921 kJ/mol, or 4.77 eV per atom (heats of formation).", "Measured: density 10.04 g/cm³ (cooperite, tetragonal).", "Measured: density 10.25 g/cm³.", "Measured: density 10.25 g/cm³ (tetragonal, 298 K).", "Measured: formation enthalpy -81.6 kJ/mol, or -0.423 eV/atom (cooperite).", "Measured: formation enthalpy -81.6 kJ/mol (cooperite).", "Measured: optical gap 0.8 eV (tetragonal, B17, polycrystal).", "Measured: optical gap 0.8 eV (300 K, direct).", "Measured: volume 18.36 Å³/atom (diffraction)."], "notes_on_the_results": {"notes": ["Through its 4 S, Pt shares edges with 2 Pt, and corners with 8 Pt (Pt–S–Pt 116°).", "Learned potentials relaxed some other structures of this formula and put them higher, and DFT didn't calculate them, so one may still be lower. The nearest is in space group P4_2/m, and is estimated to lie about 45 meV per atom higher.", "The relaxed crystal is itself among the listed phases, one from the Materials Project, and the Materials Project or the COD lists a sample in its space group.", "No moments survive from a start with parallel spins.", "The band gap is direct, at M.", "At its size, the gap in r²SCAN is typically 20 to 40% too narrow, by our tests, and can be under half the real one."]}, "run_times": {"relaxation_and_ground_state": ["Our DFT code, r²SCAN single point, 4 runs (4 atoms): from 3 s (128 k-points, spin-polarised) to 6 s (150 k-points) on 4 vCPUs (Intel Xeon), summing to 16 s.", "Our DFT code, r²SCAN relaxation (4 atoms, 294 k-points, 5 steps): 5 s on 4 vCPUs (Intel Xeon).", "Our DFT code, r²SCAN single point with band energies, 3 runs (4 atoms, 294 k-points): from 4 s (bands at 11 k-points) to 6 s (bands at 167 k-points) on 4 vCPUs (Intel Xeon), summing to 14 s.", "Our DFT code, r²SCAN+SOC single point with band energies (4 atoms, 150 k-points, bands at 12 k-points): 9 s on 4 vCPUs (Intel Xeon).", "Together these used 2.9 vCPU-minutes."]}}